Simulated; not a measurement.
{"formula": "LiMnPO4", "space_group": "Cmcm", "property": "lattice thermal conductivity", "of": {"temperature_K": 300}, "method": {"name": "the phonons' Boltzmann equation with three-phonon, four-phonon and isotope scattering but none by spins, and wave-like tunnelling between branches, on forces from r²SCAN+U", "program": "The DFT code, phono3py 4.13 and FourPhonon 1.3, with our own scripts for the force constants", "known_error": "In our test of r²SCAN near 300 K on 44 crystals that are bonded in three dimensions, it lay typically 13% above single crystals' measured values and 50% above polycrystals', and one in ten was off by a factor of 2. None of those was a metal or a magnet, or held hydrogen."}, "notes": ["The crystal is taken as perfectly ordered, and any mixing of its elements on one kind of site, as in a solid solution, would usually lower the conductivity, and greatly if their masses differ widely.", "The conductivity is a mean over directions, for the perfect lattice as it is at 0 K, whether or not that survives to this temperature.", "The force constants were fitted to the forces in 100 randomly displaced supercells, with Born charges found by perturbation theory with PBEsol+U, on the crystal as relaxed in that, with a U of 3.9 eV on Mn.", "The forces are those of the antiferromagnetic state that was calculated, at 0 K. Heat that the spins carry is left out, and so is their scattering of phonons. That scattering would lower the lattice's part, above all where the spins are disordered. In our test at 300 K, MnF₂, MnO and MnTe, and NiO and Fe₂O₃ with a U, came out at 0.7 to 1.4 times their measured conductivities, but Cr₂O₃ at 3.4 times.", "The strongest bonds set the cubic forces' share, which says little of a loosely held atom.", "The carriers' medians are weighted by the heat that each mode carries, and that of the free path needn't be the product of the other two. These medians follow whichever modes still carry the heat, so more scattering can raise them.", "Branches are counted from the lowest at each wavevector.", "The phonons' mesh has 630 wavevectors, and a listed mode's share of the heat is that of all its equivalent wavevectors together. The modes nearest Γ also stand for the longer waves that the mesh misses, so their shares, and those of the lowest frequencies, depend on the mesh.", "Tunnelling between branches is in the conductivity, and is left out of the shares of the heat and of the medians.", "An element's sites are numbered in the order in which the structure lists them.", "The heat capacity and the diffusivity too are the vibrations' alone.", "Wavevectors q are in the reciprocal axes of the conventional cell. After ≡ comes the shortest equivalent one.", "The remaining notes are on the crystal's structure and ground state.", "In our tests on oxides of divalent Mn or Ni, the gap in r²SCAN with a U was mostly too narrow, by up to 1.8 eV.", "r²SCAN+U can choose the wrong magnetic order, or give one to a crystal that really has none."], "values": {"conductivity_W_per_m_K": 6.0, "conductivity_by_axis_W_per_m_K": {"a": 6.2, "b": 5.4, "c": 6.3}, "isotopically_pure_conductivity_W_per_m_K": 6.0, "conductivity_in_100_nm_grains_W_per_m_K": 4.6, "conductivity_by_axis_within_one_100_nm_grain_W_per_m_K": {"a": 5.0, "b": 3.8, "c": 4.9}, "frequency_below_which_heat_is_carried_in_100_nm_grains_cm-1": {"50%": 104, "90%": 225}, "percent_of_heat_by_the_lowest_three_branches_in_100_nm_grains": 67, "lattice_thermal_diffusivity_mm2_per_s": 2.2, "isochoric_heat_capacity_MJ_per_m3_K": 2.73, "heat_carriers": {"median_free_path_nm": 19, "median_speed_km_per_s": 3.4, "median_lifetime_ps": 5.1, "percent_of_heat_capacity_that_carries_half_the_heat": 1.3}, "frequency_below_which_heat_is_carried_cm-1": {"50%": 88, "90%": 202}, "percent_of_heat_by_frequency_cm-1": {"0 to 50": 17, "50 to 100": 41, "100 to 150": 23, "150 to 200": 8, "200 to 250": 4, "250 to 300": 2, "over 300": 5}, "percent_of_heat_by_branch": {"1": 24, "2": 27, "3": 24, "4": 4, "5": 4, "6": 2, "7 to 42": 16}, "modes_that_carry_the_most_heat": [{"branch": 3, "at": "q = (0, 1/5, 0)", "equivalent_wavevectors": 2, "frequency_cm-1": 61, "speed_km_per_s": 7.5, "lifetime_ps": 19, "percent_of_heat": 3.5}, {"branch": 3, "at": "q = (1/9, 1/5, 0)", "equivalent_wavevectors": 4, "frequency_cm-1": 72, "speed_km_per_s": 6.5, "lifetime_ps": 12, "percent_of_heat": 2.5}, {"branch": 3, "at": "q = (0, 1/5, 1/7)", "equivalent_wavevectors": 4, "frequency_cm-1": 79, "speed_km_per_s": 6.8, "lifetime_ps": 10, "percent_of_heat": 2.5}, {"branch": 2, "at": "q = (0, 0, 1/7)", "equivalent_wavevectors": 2, "frequency_cm-1": 30, "speed_km_per_s": 4.0, "lifetime_ps": 44, "percent_of_heat": 2.1}, {"branch": 3, "at": "q = (1/9, 1/5, 1/7)", "equivalent_wavevectors": 8, "frequency_cm-1": 88, "speed_km_per_s": 6.3, "lifetime_ps": 5.5, "percent_of_heat": 1.9}, {"branch": 3, "at": "q = (1/9, 0, 0)", "equivalent_wavevectors": 2, "frequency_cm-1": 51, "speed_km_per_s": 7.5, "lifetime_ps": 13, "percent_of_heat": 1.8}, {"branch": 1, "at": "q = (1/9, 0, 1/7)", "equivalent_wavevectors": 4, "frequency_cm-1": 37, "speed_km_per_s": 3.6, "lifetime_ps": 27, "percent_of_heat": 1.8}, {"branch": 1, "at": "q = (1/9, 1/5, 1/7)", "equivalent_wavevectors": 8, "frequency_cm-1": 47, "speed_km_per_s": 3.5, "lifetime_ps": 15, "percent_of_heat": 1.7}], "heat_capacity_weighted_anharmonic_linewidth_percent_of_frequency": 3.1, "cubic_forces_at_classical_thermal_displacements_percent_of_harmonic": 15, "four_phonon_percent_of_heat_carrying_phonons_scattering": 8, "tunnelling_percent_of_conductivity": 7}, "structure": {"cell": {"a": 5.59, "b": 8.386, "c": 6.227}, "sites": [["Li", "4c", 0, 0.3354, 0.25], ["Mn", "4a", 0, 0, 0], ["P", "4c", 0, 0.6459, 0.25], ["O", "8f", 0, 0.2521, 0.5473], ["O", "8g", 0.2214, 0.5316, 0.25]], "relaxed_in": "r²SCAN+U (U = 1.7 eV on Mn)", "starting_structure": "a calculated one from the Materials Cloud three-dimensional crystals database, as copied in the data set Massive Atomic Diversity"}, "ground_state": {"method": "r²SCAN+U", "program": "dft", "energy_above_hull_meV_per_atom": 17, "magnetic_order": "antiferromagnetic"}, "notes_on_the_results": {"notes": ["The conductivity would be 10% higher without four-phonon scattering, and 1% higher in the relaxation-time approximation.", "Our own correction for the longest sound waves, which phono3py's mesh samples poorly, gives 12% of the conductivity.", "The grains' walls are taken to scatter every phonon. The conductivity in grains includes 0.41 W/(m K) of tunnelling, which was calculated again with the walls' scattering added to the modes' widths. The values by axis within one grain include tunnelling.", "Tunnelling isn't calculated again for the mean values without four-phonon scattering and with one isotope of each element, but is held at 0.41 W/(m K).", "By the fitted force constants, the lowest optical mode at Γ is 127 cm⁻¹, moving the atoms mostly along c, with 61% of its kinetic energy on O (59% on O1), 28% on P and 11% on Li; and the lowest mode of the waves that double the cell, at the zone-boundary point q = (1, 0, 0) ≡ (0, 1, 0), is 83 cm⁻¹, moving the atoms mostly along a, with 59% of its kinetic energy on Mn, 23% on O (23% on O2) and 11% on Li. A mode can be low because its atoms are heavy, so these shares needn't show which atom is held most loosely.", "A separate calculation of its harmonic spectrum, by frozen waves, found no imaginary mode at its own wavevectors.", "The remaining notes are on the crystal's structure and ground state.", "The crystal lies 17 meV per atom above another structure of this formula, a measured one (COD 9011037) in space group Pnma."]}, "run_times": {"this_property": ["Drawing of randomly displaced supercells: 2 s on 4 vCPUs (AMD EPYC).", "r²SCAN+U single point, 100 runs (spin-polarised): from 5 s (42 atoms, 2×2×2 k-mesh) to 29 s (56 atoms, 6 k-points) on 16 vCPUs, summing to 20 min.", "r²SCAN+U single point, 4 runs (42 atoms, 6 k-points, spin-polarised): 10 to 19 s each on 4 vCPUs (AMD EPYC), summing to 51 s.", "PBEsol+U single point (14 atoms, 60 k-points, spin-polarised): 10 s on 4 vCPUs (AMD EPYC).", "PBEsol+U single point (14 atoms, 288 k-points, spin-polarised): 9 s on 16 vCPUs (AMD EPYC).", "PBEsol+U relaxation (14 atoms, 60 k-points, spin-polarised, 5 steps): 8 s on 16 vCPUs (AMD EPYC).", "PBEsol+U single point with band energies, 2 runs (14 atoms, 288 k-points, spin-polarised): 7 s (bands at 10 k-points) and 15 s (bands at 129 k-points) on 16 vCPUs (AMD EPYC).", "PBEsol+U DFPT permittivity and Born charges with their ground state (14 atoms, 60 k-points, further k-points of its own for the field's response, spin-polarised): 19 s on 16 vCPUs (AMD EPYC).", "phono3py and FourPhonon, phonon Boltzmann transport with three-phonon scattering and randomly sampled four-phonon processes, after a fit of force constants to given forces (14 atoms, 630 three-phonon q-points): 4.5 min on 16 vCPUs (Intel Xeon).", "Together these used 6.9 vCPU-hours."]}}